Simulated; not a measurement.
{"reaction": "[MoO₂F₂(OH)(H₂O)]⁻ + H⁺ + e⁻ ⇌ [MoOF₂(OH)₂]⁻ + H₂O", "what": "Reduction of Mo(VI) with 2 × fluoride, at a net charge of −1, to Mo(V), with a proton for each electron", "ligand": {"name": "fluoride", "as_a_neutral_molecule": "HF", "SMILES_without_its_movable_protons,_and_with_its_donors_numbered": "[F-:1]"}, "about": "An equilibrium in water at 25 °C and infinite dilution, of the sort that decides what wet etches, cleans and polishes dissolve and keep in solution. A complex here has one central atom, and is given in its lowest form found, with whatever number of bound waters that has. Ions and ligands are crossed to fill series, so many of these species would really precipitate, polymerise or react further, or form too slowly to be seen, and none of that is considered.", "series": ["Reduction of M(VI) with 2 × fluoride, at a net charge of −1, to M(V), with a proton for each electron", "Reduction of Mo(VI) with 2 × L, at a net charge of −1, to Mo(V), with a proton for each electron", "Reduction of Mo(VI) with n × fluoride, at a net charge of −1, to Mo(V), with a proton for each electron", "Reduction of Mo(VI) with 2 × fluoride, at a net charge of q, to Mo(V), with a proton for each electron"], "method": {"solvent": "There are two models of the water, both inside a continuum. The fuller one gives each solute 12 explicit outer waters, beyond any that are bound to its centre. The other has no outer waters. The continuum has no hydrogen bonds, and hydrates small or highly charged ions too weakly, so without outer waters a reaction that neutralises charge is often too favourable by many powers of ten.", "structures": "The learned potential OrbMol-v2, with a cheap continuum and corrections from DFT, searched the number of bound waters, the donors, the protons' places, the shape and the conformation. The lowest forms were then relaxed in B3LYP-D4 by PySCF, in C-PCM water with SMD's radii, with def2-SVP on H to F, def2-TZVP on heavier atoms (less the main groups' f functions), and diffuse functions on N, chalcogens and halogens. They were ranked by their free energy in ωB97M-V, the main method, less 8 kJ/mol for each bound water, which is our estimate of its gain from outer waters. The lowest was given outer waters, as were any close second and any likely form with one or two more bound waters, which may last only among outer ones. The lowest of those was then taken, by that method and the potential's vibrations, or by DFT's own where those were in doubt. It's used in every method. The model with no outer waters uses the form from which that cluster was begun, which needn't be its own lowest. Except under its clusters, a species is described below as it is with no outer waters.", "outer_waters": "The learned potential searched about 250 arrangements of the outer waters on that form, and B3LYP-D4 relaxed the whole of the likeliest cluster in which the solute keeps its protons and ligands. Its vibrations are from one-sided differences of DFT's forces, less the potential's estimate of their anharmonic error. A solute X has the chemical potential of X(H₂O)₁₂, less that of (H₂O)₁₂ at a twelfth of the liquid's concentration. One minimum so stands for the liquid's many arrangements. Bound waters may come off as it relaxes, which leaves more than 12 outer ones, and those further ones are subtracted at water's own chemical potential. The solute's conformation isn't searched again among the waters, so it may keep an inner hydrogen bond that they would really open. A free ligand, or an ion with only water's ligands, usually has the mean of two or three independent searches. Any CCSD(T) value with outer waters is ωB97M-V's, plus what CCSD(T) changes in the reaction without them, in which each proton is for this counted as H₃O⁺ less H₂O. There is none if a species has another form among the waters.", "free_energies": "All methods share the terms for nuclear motion: a rigid rotor with B3LYP-D4's unscaled harmonic vibrations, from differences of its forces, with Grimme's free-rotor entropy for modes under about 100 cm⁻¹. Small imaginary wavenumbers, which waters' nearly free turns often give, count as real. The terms include the spin's multiplicity and the symmetry number, which for a complex and its clusters is that of its donors on the nearest ideal polyhedron, halved if it's chiral and its ligand isn't. A linear complex has the whole molecule's, if that is larger. Other forms, conformers and orbital degeneracy aren't counted. Solutes are at 1 mol/L, and water is the pure liquid.", "stand_ins": "So it searched again, with a closed-shell element standing in for the centre, for the forms and outer waters of [MoO₂F₂(OH)]⁻, and for the forms and outer waters of [MoOF₂(OH)₂]⁻. DFT relaxed both results with the real element, and the second was taken if it was clearly lower or a new form.", "energies": "Final energies are single points by PySCF, in the def2-TZVPD basis with density fitting, in SMD's continuum of water at 25 °C, with SMD18's radii for Br and I and at least 2 Å for each metal. Elements past Kr have def2's scalar-relativistic core potentials, and there is no other relativity, no spin–orbit coupling and no counterpoise correction. The second continuum is C-PCM, with 1.2 times the van der Waals radii (1.32 Å for H, and at least 2.4 Å for metals) and no surface tensions. The values in a vacuum are on the same structures. There most ions with two or more negative charges don't bind their last electrons, which only the basis holds in. Open shells are unrestricted. Several fillings of the centre's open shell were tried where its levels lie close.", "water": "With outer waters, a water molecule's chemical potential is the step from (H₂O)₁₂ to (H₂O)₁₃, by the means of about 16 searches of each. Without them, it's that of one molecule in the continuum, at 55.34 mol/L.", "electrons": "The electron is at the standard hydrogen electrode, with H₂ gas at 1 bar calculated in the same method.", "properties": "Charges, spins and Wiberg's bond orders are of ωB97M-V's orbitals in SMD, in intrinsic atomic orbitals that are built on the free atoms' Hartree–Fock orbitals. The frontier levels are that calculation's too, where the lowest empty one is often a diffuse state, and the dipole is about the centre of mass.", "tests": "Of 464 species that were searched again with twice the starts, 13 came out over 14 kJ/mol lower with outer waters, which is 2.5 powers of ten in a constant, and 13 as much higher. The largest fall was 25 kJ/mol. Of 925 searches of outer waters on ions that had several, 1 ended over 25 kJ/mol above their middle one, or the lower of two. Such a stray is left out, but wouldn't be noticed in a complex with a ligand, which nearly always has only one. In 189 reactions with no outer waters, ωB97M-V/def2-QZVPPD was 2.9 kJ/mol from the main method on average (4.2% of their free energies' mean size). In 189 reactions with no outer waters, ωB97M-V by Psi4 was 0.9 kJ/mol from the main method on average (1.3% of their free energies' mean size).", "runs": "The runs below include those on rival forms, whose warnings needn't apply to the forms that are used."}, "results": [{"model": "with 12 outer waters", "equation": "[MoO₂F₂(OH)(H₂O)]⁻ + H⁺ + e⁻ ⇌ [MoOF₂(OH)₂]⁻ + H₂O", "known_error": "Against 76 potentials that were measured, or follow from measured constants, ωB97M-V's values with 12 outer waters were 0.20 V off on average (34% of their mean size), with a mean error of +0.12. The other methods' average misses were: PBE0-D3(BJ) 0.19, r²SCAN-D4 0.31, CCSD(T) 0.08 (on 12). Between like-charged cases that differ only in the ion or the ligand, the 104 changes were off by 35% of their measured mean size, and 96% of the 83 of 0.2 V or more had the right sign. Within one oxidation state, the 46 changes were off by 14% of their measured mean size, and 100% of the 35 of 0.2 V or more had the right sign. The check of ωB97M-V, whose marks were 0.3 V, 50% and 85%, was passed. For the 6 with this case's charges, the mean error was +0.17, with a standard deviation of 0.39. Too few have this ion or this ligand to give an error for those.", "scatter": "Independent searches of one solute's outer waters scatter by about 6 kJ/mol, which here is a standard deviation of about 0.08 in the value.", "standard potential against the hydrogen electrode, in V": {"ωB97M-V": 0.37, "PBE0-D3(BJ)": 0.38, "r²SCAN-D4": -0.07}, "agreement": "The 3 methods differ in sign, and span 0.45, or 122% of ωB97M-V's value. They share the structures and the model of the water, whose errors aren't in that spread."}, {"model": "with no outer waters", "equation": "[MoO₂F₂(OH)]⁻ + H⁺ + e⁻ ⇌ [MoOF₂(OH)₂]⁻", "known_error": "Against 76 potentials that were measured, or follow from measured constants, ωB97M-V's values with no outer waters were 0.47 V off on average (83% of their mean size), with a mean error of +0.43. The other methods' average misses were: PBE0-D3(BJ) 0.36, r²SCAN-D4 0.27, LC-ωPBE-D3(BJ) 0.44, CCSD(T) 0.29 (on 12). Between like-charged cases that differ only in the ion or the ligand, the 104 changes were off by 29% of their measured mean size, and 99% of the 83 of 0.2 V or more had the right sign. Within one oxidation state, the 46 changes were off by 18% of their measured mean size, and 100% of the 35 of 0.2 V or more had the right sign. The check of ωB97M-V, whose marks were 0.3 V, 50% and 85%, was missed. For the 6 with this case's charges, the mean error was +0.29, with a standard deviation of 0.45. Too few have this ion or this ligand to give an error for those.", "standard potential against the hydrogen electrode, in V": {"ωB97M-V": 0.35, "PBE0-D3(BJ)": 0.21, "r²SCAN-D4": -0.15, "LC-ωPBE-D3(BJ)": 0.42}, "agreement": "The 4 methods differ in sign, and span 0.57, or 163% of ωB97M-V's value. They share the structures and the model of the water, whose errors aren't in that spread.", "in_another_continuum": {"ωB97M-V in C-PCM": 0.34}}], "change_per_unit_of_pH_V": -0.059, "free_energy's_parts_kJ_per_mol, with H₂ as the reductant": {"ωB97M-V energy in a vacuum": -54.3, "ωB97M-V SMD solvation": -7.7, "B3LYP-D4 nuclear motion, with spin and symmetry": 28.4, "total with no outer waters": -33.5, "ωB97M-V change to the model with outer waters": -2.3, "total with 12 outer waters": -35.8}, "species": [{"species": "[MoO₂F₂(OH)]⁻", "spin": "singlet", "coordination_number": 5, "shape": "distorted trigonal bipyramidal", "opposite_each_other": ["F and OH"], "bonds_to_the_centre": [{"donor": "F", "B3LYP-D4_lengths_Å": [1.954, 1.965], "ωB97M-V_bond_orders": [0.52, 0.49]}, {"donor": "O", "B3LYP-D4_lengths_Å": [1.706, 1.707], "ωB97M-V_bond_orders": [1.68, 1.71]}, {"donor": "OH", "B3LYP-D4_lengths_Å": [1.936], "ωB97M-V_bond_orders": [0.73]}], "ωB97M-V_charges_e": {"Mo": 2.0, "F, on average": -0.62, "O, on average": -0.66, "OH": -0.45}, "most_positive_proton": {"on": "O", "ωB97M-V_charge_e": 0.404, "B3LYP-D4_bond_length_Å": 0.971}, "ωB97M-V_levels_eV": {"highest filled": -10.953, "lowest empty": -0.016}, "ωB97M-V_dipole_D": 2.92, "ωB97M-V_SMD_solvation_energy_kJ_per_mol": -245.5, "B3LYP-D4_zero_point_energy_kJ_per_mol": 60.0, "symmetry_number": 1, "searched": {"relaxations by the learned potential": 396, "constitutions ranked by DFT": 20, "forms that DFT began to relax": 10}, "other_forms": [{"form": "[MoO₂F₂(OH)(H₂O)]⁻", "spin": "singlet", "shape": "octahedral", "donors": {"F": 2, "O": 2, "H₂O": 1, "OH": 1}, "free_energy_above_it_with_no_outer_waters_kJ_per_mol": {"ωB97M-V": 3.6, "PBE0-D3(BJ)": 9.1, "r²SCAN-D4": 1.7, "LC-ωPBE-D3(BJ)": 7.9}}], "B3LYP-D4_harmonic_wavenumbers_cm⁻¹": "57 177 240 261 280 302 326 370 468 536 596 749 916 982 3772", "B3LYP-D4_atoms_Å": "Mo 0.000 0.000 0.000; F -0.707 -0.220 1.820; F -1.754 -0.788 -0.350; O -0.295 1.484 -0.787; O 0.802 -1.052 -1.079; O 1.612 0.414 0.989; H 1.493 0.915 1.812", "its_clusters_with_outer_waters": [{"its_form_in_this_cluster": {"form": "[MoO₂F₂(OH)(H₂O)]⁻", "spin": "singlet", "shape": "octahedral", "donors": {"F": 2, "O": 2, "OH": 1, "H₂O": 1}}, "hydrogen_bonds_given_to_the_outer_waters": 3, "hydrogen_bonds_taken_from_them": 6, "ωB97M-V_charge_on_them_e": -0.14, "B3LYP-D4_bonds_to_the_centre_Å": {"F": [1.955, 2.1], "O": [1.702, 1.705], "OH": [1.943], "H₂O": [2.414]}, "ωB97M-V_chemical_potential_less_that_with_no_outer_waters_kJ_per_mol": 8.4}], "the_first_cluster's_B3LYP-D4_atoms_Å": "Mo 0.000 0.000 0.000; F -0.814 -1.445 1.287; F -1.870 0.042 -0.570; O -0.095 1.262 1.138; O 0.652 0.725 -1.398; O 1.665 -0.856 0.519; H 1.659 -1.341 1.382; O 1.200 -2.179 2.892; H 1.385 -3.130 2.852; H 0.302 -2.078 2.509; O -1.346 -1.206 -3.888; H -2.299 -1.419 -3.775; H -0.931 -1.464 -3.035; O -1.523 1.511 -4.014; H -1.280 1.786 -4.911; H -1.372 0.530 -3.995; O -0.198 -1.923 -1.445; H -0.727 -2.656 -1.054; H 0.708 -2.285 -1.603; O -4.241 1.198 -3.534; H -3.299 1.396 -3.751; H -4.280 0.215 -3.536; O 3.895 0.782 0.287; H 4.643 0.255 0.603; H 3.116 0.188 0.385; O -4.074 -1.581 -3.402; H -4.659 -2.238 -3.807; H -4.077 -1.766 -2.424; O -1.830 -3.555 0.054; H -1.496 -2.920 0.728; H -1.648 -4.443 0.396; O 2.466 -2.481 -1.542; H 2.750 -3.353 -1.227; H 2.386 -1.927 -0.730; O -2.143 3.531 -0.641; H -2.293 4.360 -1.118; H -2.983 3.025 -0.758; O -4.460 2.046 -0.964; H -5.257 2.594 -0.914; H -4.425 1.727 -1.905; O -3.886 -1.819 -0.720; H -3.348 -2.600 -0.472; H -3.254 -1.080 -0.611"}, {"species": "[MoOF₂(OH)₂]⁻", "spin": "doublet", "spins_tried": ["doublet"], "ωB97M-V_⟨S²⟩": 0.755, "coordination_number": 5, "shape": "distorted trigonal bipyramidal", "opposite_each_other": ["F and F"], "bonds_to_the_centre": [{"donor": "F", "B3LYP-D4_lengths_Å": [1.958, 1.962], "ωB97M-V_bond_orders": [0.54, 0.53]}, {"donor": "O", "B3LYP-D4_lengths_Å": [1.692], "ωB97M-V_bond_orders": [1.79]}, {"donor": "OH", "B3LYP-D4_lengths_Å": [1.951, 1.951], "ωB97M-V_bond_orders": [0.7, 0.7]}], "ωB97M-V_charges_e": {"Mo": 1.89, "F, on average": -0.63, "O": -0.65, "OH, on average": -0.5}, "ωB97M-V_spin_on_the_centre": 0.96, "most_positive_proton": {"on": "O", "ωB97M-V_charge_e": 0.392, "B3LYP-D4_bond_length_Å": 0.972}, "ωB97M-V_levels_eV": {"highest filled": -8.566, "lowest empty": 0.572}, "ωB97M-V_dipole_D": 3.72, "ωB97M-V_SMD_solvation_energy_kJ_per_mol": -253.2, "B3LYP-D4_zero_point_energy_kJ_per_mol": 87.5, "symmetry_number": 2, "searched": {"relaxations by the learned potential": 264, "constitutions ranked by DFT": 17, "forms that DFT began to relax": 14}, "other_forms": [{"form": "[MoOF₂(OH)₂(H₂O)]⁻", "spin": "doublet", "shape": "octahedral", "donors": {"F": 2, "O": 1, "OH": 2, "H₂O": 1}, "free_energy_above_it_with_no_outer_waters_kJ_per_mol": {"ωB97M-V": 8.9, "PBE0-D3(BJ)": 14.4, "r²SCAN-D4": 8.5, "LC-ωPBE-D3(BJ)": 12.3}}], "B3LYP-D4_harmonic_wavenumbers_cm⁻¹": "102 198 210 231 251 262 266 395 403 499 525 593 611 795 804 972 3754 3756", "B3LYP-D4_atoms_Å": "Mo 0.000 0.000 0.000; F 1.160 0.339 -1.540; F -1.203 -1.072 1.120; O 0.088 1.461 0.847; O -1.424 -0.083 -1.331; O 1.355 -1.316 0.489; H -2.263 -0.417 -0.972; H 1.078 -1.895 1.218", "forms_compared_with_outer_waters": {"about": "Each is from its own search, and as DFT left it. Their free energies are by ωB97M-V and the learned potential's vibrations, and are unsure by about 10 kJ/mol. ", "forms": [{"form": "[MoOF₂(OH)₂]⁻", "spin": "doublet", "shape": "trigonal bipyramidal", "donors": {"F": 2, "O": 1, "OH": 2}, "free_energy_kJ_per_mol": 0}, {"form": "[MoOF₂(OH)₂(H₂O)]⁻", "spin": "doublet", "shape": "octahedral", "donors": {"F": 2, "O": 1, "OH": 2, "H₂O": 1}, "free_energy_kJ_per_mol": 1}]}, "its_clusters_with_outer_waters": [{"hydrogen_bonds_given_to_the_outer_waters": 2, "hydrogen_bonds_taken_from_them": 5, "ωB97M-V_charge_on_them_e": -0.15, "B3LYP-D4_bonds_to_the_centre_Å": {"F": [1.973, 2.0], "O": [1.688], "OH": [1.934, 1.935]}, "ωB97M-V_chemical_potential_less_that_with_no_outer_waters_kJ_per_mol": 6.2}], "the_first_cluster's_B3LYP-D4_atoms_Å": "Mo 0.000 0.000 0.000; F 1.151 1.116 -1.196; F -1.036 -1.508 0.739; O -0.291 1.151 1.200; O -1.217 -0.048 -1.503; O 1.571 -1.109 0.208; H -2.108 -0.464 -1.349; H 1.460 -2.043 0.521; O 3.437 -1.454 -1.741; H 2.805 -1.265 -1.000; H 3.043 -0.969 -2.506; O 0.108 -3.935 -2.721; H 1.057 -3.996 -2.472; H -0.009 -3.033 -3.098; O 5.910 -0.376 -1.176; H 5.031 -0.774 -1.387; H 6.546 -0.906 -1.679; O -0.189 3.245 -2.250; H 0.361 4.036 -2.152; H 0.353 2.512 -1.888; O 1.530 -3.830 0.750; H 2.025 -4.026 -0.077; H 0.608 -4.072 0.529; O -1.159 -4.004 -0.316; H -0.713 -3.956 -1.204; H -1.150 -3.083 0.022; O -0.271 -1.356 -3.681; H -0.661 -0.853 -2.917; H -0.898 -1.250 -4.412; O 2.730 -4.060 -1.770; H 3.425 -4.653 -2.090; H 3.090 -3.137 -1.846; O -2.499 3.275 -0.696; H -3.149 3.794 -1.191; H -1.687 3.295 -1.255; O -3.774 -3.817 -1.119; H -3.842 -4.209 -2.003; H -2.839 -3.985 -0.837; O -3.709 -1.071 -1.169; H -3.770 -2.059 -1.203; H -4.285 -0.756 -1.881; O 2.095 0.088 -3.598; H 1.814 0.627 -2.833; H 1.293 -0.450 -3.786"}], "run_times": ["a search by a learned potential (OrbMol-v2, with a cheap continuum), with single points by B3LYP-D4 in C-PCM water in PySCF, 2 runs (3 to 13 atoms): 18 to 61 s each on 8 vCPUs (AMD EPYC, Intel Xeon).", "relaxation of the likeliest forms by B3LYP-D4 in C-PCM water, in PySCF, 4 runs (3 to 10 atoms): 17 to 168 s each on 4 vCPUs (AMD EPYC).", "a search by a learned potential (OrbMol-v2, with a cheap continuum), with single points and forces by B3LYP-D4 in C-PCM water in PySCF, 2 runs (13 to 14 atoms): 183 to 219 s each on 8 vCPUs (AMD EPYC).", "a search by a learned potential (OrbMol-v2, with a cheap continuum and a closed-shell stand-in for the centre), with single points and forces by B3LYP-D4 in C-PCM water in PySCF, 2 runs (11 to 13 atoms): 158 to 233 s each on 8 vCPUs (AMD EPYC).", "vibrations by B3LYP-D4 in C-PCM water, in PySCF, 5 runs (2 to 10 atoms): 5 to 212 s each on 4 vCPUs (AMD EPYC, Intel Xeon).", "def2-TZVPD single points in PySCF, in four functionals in SMD water, and in ωB97M-V also in C-PCM and a vacuum, 9 runs (2 to 11 atoms): 5 to 251 s each on 4 vCPUs (AMD EPYC, Intel Xeon).", "a search for forms with more bound waters by a learned potential (OrbMol-v2, with a cheap continuum), with single points by B3LYP-D4 in C-PCM water in PySCF (13 atoms): 40 s on 8 vCPUs (AMD EPYC).", "a search of outer waters by a learned potential (OrbMol-v2, with a cheap continuum), 4 runs (43 to 47 atoms): 689 to 900 s each on 32 vCPUs (AMD EPYC).", "relaxation with outer waters by B3LYP-D4 in C-PCM water, in PySCF, 8 runs (43 to 47 atoms): 637 to 2,557 s each on 16 vCPUs (AMD EPYC, Intel Xeon).", "a search of outer waters by a learned potential (OrbMol-v2, with a cheap continuum), with a closed-shell stand-in for the centre, 4 runs (43 to 47 atoms): 662 to 1,056 s each on 32 vCPUs (AMD EPYC, Intel Xeon).", "def2-TZVPD single points in PySCF, in three functionals in SMD water, 4 runs (43 to 47 atoms): 929 to 1,499 s each on 16 vCPUs (AMD EPYC, Intel Xeon).", "vibrations with outer waters by B3LYP-D4 in C-PCM water, in PySCF, 3 runs (43 to 44 atoms): 1,504 to 1,873 s each on 32 vCPUs (AMD EPYC, Intel Xeon).", "relaxation of the likeliest forms by B3LYP-D4 in C-PCM water, in PySCF, 2 runs (11 atoms): 257 to 300 s each on 8 vCPUs (AMD EPYC, Intel Xeon).", "vibrations by B3LYP-D4 in C-PCM water, in PySCF (11 atoms): 147 s on 16 vCPUs (Intel Xeon).", "relaxation by B3LYP-D4 in C-PCM water, in PySCF (2 atoms): 17 s on 4 vCPUs (AMD EPYC)."]}